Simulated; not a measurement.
{"film": "amorphous In–Ga–Zn oxide (In:Ga:Zn = 5:1:6)", "defect": "an oxygen vacancy", "method": "Plane-wave PAW DFT in VASP 6.6.1, with the potentials In_d, Ga_d_GW, Zn, O and H, at 450 eV, in a periodic amorphous cell of about 72 metal atoms, made self-consistent at the one k-point (¼, ¼, ¼). Each run begins with a rough one in PBEsol, which in a charged cell gives a BRMIX warning, as it starts from neutral atoms. Every run is a single point at a structure that r²SCAN relaxed in our DFT code, in a cell that a learned potential had quenched. A defect's structure is a minimum from a search about one site. It needn't be the lowest there, nor its charge the stable one. The cell has one defect for about 100 O, and a uniform background cancels any charge. Its O are matched to the perfect film's by the least movement, which also names any vacant site, and a distance from the defect is from the nearest of that site and its H. r²SCAN and LAK are meta-GGAs, and HSE06 is a screened hybrid. A quadrupole coupling, as NMR sees it, is C_Q = eQV_zz/h, where V_zz is the largest principal value in size of the electric field gradient at the nucleus, with the atoms at rest and no spin. η is that tensor's asymmetry, from 0 to 1, and near 1 the sign of C_Q means little. Q is 2.85783 for ²H, −25.58 for ¹⁷O, 772 for ¹¹⁵In, 107 for ⁷¹Ga and 122 for ⁶⁷Zn, in mb (Pyykkö, Mol. Phys. 116, 1328, 2018), the last good to 8%. The cores are frozen, so their polarisation is left out. The atoms described are any H, any hydroxyl's O, the nearest metal to any H on metal and, where electrons are trapped, the nearby metal or pair of metals whose spheres gain most s electrons in r²SCAN. Beside an H, those must also match the metals that hold the electrons in our DFT code. If that leaves no O or no metal, the most changed one is added, which is that within 4 Å whose 1s level the defect moves most, up or down. In, Ga and Zn count as bonded to O within 2.65, 2.35 and 2.5 Å, and to H within 2.45, 2.2 and 2.25, and H to O within 1.3.", "film's_making": "The film is modelled by 7 cubic, periodic and stoichiometric cells of 162 atoms, with no surface and no hydrogen of their own. A learned potential cooled each from a melt, at 10 K/ps from 1,900 to 700 K, at no pressure. 1 more of this film's cells was dropped for beginning to crystallise. r²SCAN relaxed the cells to zero pressure, though a cube keeps a shear stress of about 1 GPa, and aged them: it put a vacancy (neutral, and +2) or a proton at each O, or a hydride beside each metal atom, relaxed, undid that and relaxed again, and kept any form that was over 0.04 eV lower with no O–O or metal–metal bond. A wider search can still find lower ones. A sputtered or ALD film isn't made so, and its structure may differ.", "known_errors": "Against PySCF's r²SCAN with all electrons in 11 small molecules, the gradients at In, Ga and Zn were on average 10 to 12% too small with the usual potentials, and 2 to 4% with semicore ones, which free the next s and p shells. With either they were about 4% too small at O, and 3% too large at H. In four cells of amorphous InGaZnO₄, semicore potentials raised In's by 10%, Ga's by 9% and Zn's by 4%. No value here is corrected for that. In five defects' cells with the usual potentials, a cutoff of 600 eV or four k-points moved an element's in r²SCAN by under 1% on average. No larger cell was tried, and no second code has repeated a film.", "lab_check": "Against seven measured couplings of Zn, Ga and O in crystalline oxides and hydroxides, r²SCAN's median miss was 20%, which misses our bar of 15%, LAK's 20% and HSE06's 18%. r²SCAN's were 20 to 26% too small at three Ga, 43% at the one Zn, and up to 17% too large at three O. With semicore potentials, which we tried afterwards, its median miss was 18%. We found none at In or H, or in a film.", "series": "Quadrupole couplings: oxygen vacancies in amorphous In–Ga–Zn oxide (In:Ga:Zn = 5:1:6)", "cell": {"name": "cell 4, site 151", "atoms_with_no_defect": "In30 Ga6 Zn36 O90", "side_Å": 12.75, "film's_density_g/cm³": 6.14}, "charge": "+2", "metals_about_the_vacant_site_in_the_perfect_film": "In2Ga", "atoms_within_4_Å_of_the_defect_or_described_below,_by_their_numbers_in_this_cell,_xyz_in_Å": "the vacant site: 0.00 0.00 0.00; In 29: -0.05 -1.07 1.94; O 84: 0.66 -1.26 -2.03; Ga 30: 2.13 -0.51 -1.29; O 92: 2.10 1.31 -1.04; O 103: -0.13 0.92 2.69; O 108: -1.57 2.43 0.20; O 131: 0.07 -3.05 0.76; O 127: 2.94 -1.16 0.21; Zn 50: -0.54 2.59 1.75; O 88: -2.35 0.84 -2.06; Zn 57: 0.03 -3.01 -1.27; O 83: -2.01 -1.63 2.12; In 9: -0.93 2.73 -1.70; Zn 63: -2.21 -1.15 -2.38; O 76: 0.11 1.68 -3.19; O 143: -1.91 -2.80 -1.32; Zn 48: -2.04 -3.02 0.67; O 122: 1.59 -1.39 3.06; Zn 54: 0.62 -0.23 -3.80; O 105: -3.77 -0.82 0.01; In 2: 3.34 1.95 0.50; Ga 31: -3.76 0.82 -0.85", "about_this_form": ["The film doesn't go back once this defect is undone, so its changes include a lasting rearrangement."], "nuclei": [{"nucleus": "¹⁷O of atom 108", "is": "the most changed O within 4 Å", "neighbours_(and_how_many_O_each_metal_has)": "Zn at 1.87 Å (4 O), In at 2.03 Å (5 O), In at 2.14 Å (6 O)", "from_the_defect_Å": 2.9, "in_the_perfect_film": "Zn at 1.90 Å (4 O), In at 2.04 Å (6 O), Zn at 2.12 Å (4 O), In at 2.24 Å (6 O)", "moved_from_there_Å": 0.52, "in_the_perfect_film_in_r²SCAN": {"C_Q_MHz": 3.94, "η": 0.79}, "C_Q_MHz": {"r²SCAN": 3.54, "LAK": 3.25, "HSE06": 3.74}, "η": {"r²SCAN": 0.87, "LAK": 0.89, "HSE06": 0.89}}, {"nucleus": "¹¹⁵In of atom 29", "is": "the most changed metal within 4 Å", "neighbours": "O at 2.01, 2.04, 2.12 and 2.31 Å; nearest metal Zn at 3.07 Å", "from_the_defect_Å": 2.22, "in_the_perfect_film": "O at 2.03, 2.05, 2.06 and 2.10 Å; nearest metal Zn at 3.14 Å", "moved_from_there_Å": 0.29, "in_the_perfect_film_in_r²SCAN": {"C_Q_MHz": 195, "η": 0.83}, "C_Q_MHz": {"r²SCAN": 492, "LAK": 482, "HSE06": 524}, "η": {"r²SCAN": 0.69, "LAK": 0.7, "HSE06": 0.69}}], "other_atoms_within_4_Å": {"columns": "the atom (and its neighbours), its distance from the defect in Å, C_Q in MHz in the perfect film in r²SCAN, the same here in r²SCAN, LAK and HSE06, and η here in r²SCAN", "rows": ["O 84 (GaZn3) 2.48 4.07 3.72 3.46 3.86 0.36", "Ga 30 (4 O) 2.54 22.2 25.1 25.3 26.3 0.65", "O 92 (InGaZn, was In2GaZn) 2.68 -2.65 4.59 4.20 4.80 0.82", "O 103 (In2Zn2) 2.84 -2.00 3.02 2.86 3.12 0.85", "O 131 (In2Zn2, was InZn2) 3.14 -4.01 -2.83 -2.71 -3.05 0.95", "O 127 (InGaZn) 3.16 4.19 4.26 3.97 4.48 0.88", "Zn 50 (4 O) 3.17 -21.0 26.4 26.8 26.8 0.61", "O 88 (In2GaZn) 3.24 -2.66 3.95 3.67 4.12 0.63", "Zn 57 (4 O) 3.26 -21.8 -15.5 -15.7 -16.2 0.27", "O 83 (InZn3) 3.35 3.39 3.60 3.24 3.82 0.61", "In 9 (5 O, was 6 O) 3.35 -367 -267 -264 -283 0.59", "Zn 63 (4 O) 3.44 -20.1 -20.0 -20.3 -20.8 0.33", "O 76 (In2Zn2) 3.60 3.31 5.36 4.97 5.60 0.30", "O 143 (InZn3) 3.64 -1.83 -1.98 1.88 -2.04 0.98", "Zn 48 (4 O) 3.71 15.7 22.0 22.6 22.4 0.05", "O 122 (InZn2) 3.72 4.52 4.44 4.18 4.62 0.32", "Zn 54 (5 O) 3.85 21.5 16.5 16.9 16.4 0.59", "O 105 (InGaZn) 3.86 -4.79 -4.87 -4.72 -5.02 0.84", "In 2 (4 O) 3.89 174 -184 -182 -195 0.93", "Ga 31 (4 O) 3.94 -12.4 11.9 12.0 12.4 0.80"]}, "run_times": ["r²SCAN ground state, with core levels and field gradients, in VASP, 2 runs (161 to 162 atoms): 558 to 581 s each on 16 vCPUs (AMD EPYC).", "LAK ground state, with core levels and field gradients, in VASP (161 atoms): 736 s on 16 vCPUs (Intel Xeon).", "HSE06 ground state, with core levels and field gradients, in VASP (161 atoms): 3,895 s on 16 vCPUs (AMD EPYC)."]}